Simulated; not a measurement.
{"formula": "In4As3P", "space_group": "Pmm2", "property": "point defect", "of": {"defect": "C on P's site"}, "method": {"name": "HSE06 supercell at one k-point, with the atoms held where r²SCAN+rVV10 left them after a search in PBEsol, and corrected for its size", "program": "VASP 6.6.1, with our DFT code for the band gap and the permittivities, and pydefect 0.10.1 for the correction", "known_error": "Only two deep acceptors' levels were checked, which were 0.06 and 0.13 eV deeper than measured."}, "notes": ["Charges from +1 to −1 were calculated, in a supercell of 48 atoms whose images lie 10.4 Å apart. There, at one mean-value k-point, away from Γ, VASP relaxed eight defect structures with PBEsol, and then, with r²SCAN+rVV10, the best at each charge that the defect held. A relaxation stops, often at its first step in the second functional, once it is predicted to gain under 4 meV more in the first or 8 meV in the second, and that gain is counted. One that runs out of steps may have up to 50 meV left. The size correction (after Kumagai and Oba) uses a static permittivity of 13.7 to 14.4 by axis, from our DFT code's perturbation theory with r²SCAN. That functional gives this crystal a direct gap of only 0.36 eV, so the permittivity is a rough one, from a coarse k-mesh that avoids the points of high symmetry.", "Only the nearest neighbours are listed, so longer bonds may be left out.", "A shallow level's depth isn't the hybrid's own, since the model takes its mass and permittivity from the study in r²SCAN."], "caution": "Some of these results are doubtful; see the notes after them.", "values": {"host_band_gap_eV": 0.64, "stable_charges": [0, -1], "transition_levels": [{"charges": "0/-1", "above_valence_band_eV": 0.02, "below_conduction_band_eV": 0.62, "kind": "shallow acceptor"}]}, "structure": {"cell": {"a": 4.264, "b": 8.531, "c": 6.032}, "sites": [["In", "1a", 0, 0, 0], ["In", "1b", 0, 0.5, 0.0151], ["In", "2h", 0.5, 0.2559, 0.4998], ["As", "1c", 0.5, 0, 0.2544], ["As", "2g", 0, 0.2536, 0.7538], ["P", "1d", 0.5, 0.5, 0.2532]], "relaxed_in": "r²SCAN+rVV10", "starting_structure": "a calculated one from the Materials Project"}, "ground_state": {"method": "r²SCAN+rVV10", "program": "our DFT code", "energy_above_hull_meV_per_atom": 2, "magnetic_order": "none"}, "notes_on_the_results": {"notes": ["VASP then ran HSE06 on two of the defect's structures and on the perfect cell, with the atoms held. Those are the states that were stable in r²SCAN or might become so, and the hybrid hasn't tested any other charge. The valence-band top is the perfect cell's highest level, moved by r²SCAN's step from its k-point to the true top, and the gap of 0.6 eV is HSE06's by our DFT code.", "As the Fermi level rises through the gap, the defect's charge goes from 0 to −1. (0/−1) is shallow: no deeper state of its hole was found, and a hydrogen-like model with a calculated band mass of 0.26 free-electron masses binds it by roughly 0.018 eV. No positive state was found to be stable in the gap.", "Counting from the valence-band top, the study from r²SCAN+rVV10's energies, in the same gap, has (0/−1) shallow, about 0.018 eV from the valence-band top by a hydrogen-like model.", "At a charge of −1, it has 4 In at 2.23 Å, where P had 4 In at 2.56 Å.", "In HSE06 some of the charge is in a band at a charge of 0, so that state is left out.", "These further numbers aren't settled. A state at a charge of 0 isn't counted, since some of the charge is in a band. If it is counted, then by HSE06's own states, at 0 and −1, (0/−1) lies 0.19 eV inside the valence band. The energy of so spread a hole depends on the cell. At its one k-point, the perfect crystal's highest filled level lies 0.46 eV below the valence-band top, and the hole gains up to 0.10 eV by exchange with itself.", "The remaining notes are on the crystal's structure and ground state.", "In r²SCAN+rVV10, a gap as narrow as this crystal's is often half the real one, or less."]}, "run_times": {"this_property": ["Our DFT code, r²SCAN single point, 2 runs (8 atoms): 10 s (54 k-points) and 20 s (180 k-points) on 4 vCPUs (AMD EPYC).", "Our DFT code, r²SCAN single point with band energies (8 atoms, 108 k-points, bands at 135 k-points): 10 s on 16 vCPUs (AMD EPYC).", "Our DFT code, r²SCAN single point with band energies, 3 runs (8 atoms, 108 k-points): from 10 s (bands at 4 k-points) to 14 s (bands at 17 k-points) on 4 vCPUs (AMD EPYC), summing to 35 s.", "Our DFT code, HSE06 single point with band energies (8 atoms, 108 k-points, bands at 3 k-points): 2.3 min on 16 vCPUs (AMD EPYC).", "Our DFT code, r²SCAN DFPT permittivity and Born charges with their ground state (8 atoms, 54 k-points): 87 s on 16 vCPUs (AMD EPYC).", "Our DFT code, r²SCAN DFPT Γ-point phonons with their ground state (8 atoms, 54 k-points): 7.7 min on 16 vCPUs (AMD EPYC).", "pydefect, finite-size charge corrections, 8 runs: 2 s each on 4 vCPUs (AMD EPYC), summing to 16 s.", "Its runs, timed or not, include those on the perfect crystal, and the semilocal search for the defect's structures."]}}